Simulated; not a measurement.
{"formula": "ZnBeGe2N4", "space_group": "I-4", "property": "point defect", "of": {"defect": "Al on Ge's site", "site": ["Ge", "2d", 0, 0.5, 0.75]}, "method": {"name": "r²SCAN supercell at one k-point, searched from several starting structures in PBEsol, relaxed in VASP, given its energies by single points in our DFT code, corrected for its size, and set against HSE06's band edges", "program": "VASP 6.6.1 for the supercells' structures, with our DFT code for their energies, our DFT code for the band edges and the permittivity, and pydefect 0.10.1 for the correction", "known_error": "Twenty-four acceptors' levels were 0.26 eV from measured ones on average, and mostly too deep, and localised holes were up to 0.8 eV too deep; formation energies were 0.5 eV off for Schottky and Frenkel pairs, nearly all in halides, and a like calculation of neutral oxygen vacancies was 0.8 eV off. All those tests but the oxygen vacancies' had VASP's energies for the supercells, and not our DFT code's. The cells weren't relaxed again in our DFT code, which would usually change the energies only slightly."}, "notes": ["Charges from +1 to −1 were calculated, in a supercell of 80 atoms whose images lie 9.7 Å apart. There, at one mean-value k-point, away from Γ, VASP relaxed nine defect structures with PBEsol, and then, with r²SCAN, the best at each charge that the defect held. A relaxation stops, often at its first step in the second functional, once it is predicted to gain under 4 meV more in the first or 8 meV in the second, and that gain is counted. One that runs out of steps may have up to 50 meV left. The size correction (after Kumagai and Oba) uses a static permittivity of 9.7 to 9.8 by axis. Of two sites it is on the one that is lowest at a charge of −1, by 0.11 eV in PBEsol. Its other charges were started only there, and on another site its levels may differ.", "The remaining notes are on the crystal's structure and ground state.", "The gap in r²SCAN is typically 20 to 30% too narrow, by our tests."], "caution": "Some of these results are doubtful; see the notes after them.", "structure": {"cell": {"a": 4.352, "c": 8.648}, "sites": [["Zn", "2a", 0, 0, 0], ["Be", "2c", 0, 0.5, 0.25], ["Ge", "2b", 0, 0, 0.5], ["Ge", "2d", 0, 0.5, 0.75], ["N", "8g", 0.2286, 0.2429, 0.3658]], "relaxed_in": "r²SCAN", "starting_structure": "a calculated one from the Open Quantum Materials Database"}, "values": {"host_band_gap_eV": 3.83, "stable_charges": [0, -1], "further_charges_may_be_stable": true, "transition_levels": [{"charges": "0/-1", "above_valence_band_eV": 0.42, "below_conduction_band_eV": 3.41}], "formation_energy_with_fermi_level_at_valence_band_top_eV": {"0": 2.22, "-1": 2.64}, "formation_energy_with_fermi_level_in_mid_gap_eV": 0.73, "growth_for_these_energies": {"chemical_potentials_from_elements_at_0_K_eV": {"Al": -2.59, "Ge": 0.0}, "in_equilibrium_with": ["the phases into which the crystal would decompose, in its place", "elemental Ge", "elemental Zn", "solid ZnGeN₂ from the Materials Project", "solid AlN from the Materials Project"]}, "unpaired_electrons": {"0": 1, "-1": 0}}, "ground_state": {"method": "r²SCAN", "program": "our DFT code", "energy_above_hull_meV_per_atom": 38, "magnetic_order": "none"}, "notes_on_the_results": {"notes": ["Aligned by the mean electrostatic potential, HSE06's valence-band top lies 0.63 eV below r²SCAN's, and its conduction-band bottom 0.23 eV above r²SCAN's, whose gap is 2.96 eV with the supercell's settings. Unless it is said below, a deep level stays put while those edges move, so its depth changes by that edge's shift.", "The formation energies and levels are from single points in our DFT code with r²SCAN, at the same k-point, on the structures that VASP relaxed: the perfect cell's and the defect's at a charge of −1, and also as the trapped hole distorts it. The elements' energies are our DFT code's too, as the chemical potentials are. The structures, the spins, the orbitals that decide which states count and the relaxation that follows a capture are VASP's. So are r²SCAN's own gap and band edges above.", "At the level (0/−1) the hole is localised on a single N (one with 1 Al, 1 Be, 1 Ge and 1 Zn neighbours), though it is at the point of spreading. Its energy is taken from the orbital that it empties, in the distorted cell with that orbital filled, since r²SCAN would spread it out, and moves with the valence-band top from r²SCAN to HSE06. In our tests holes that spread this far over their neighbours came out 0.2 to 0.3 eV too deep in a cell of the usual size. It isn't known whether the defect can turn positive, since no starting structure put a second hole into the first one's distortion.", "At a charge of −1, it has 4 N at 1.88 Å, where Ge had 4 N at 1.87 Å. At a charge of 0 the defect has the localised hole. 31% of its orbital is on one N, with 12% on one Zn and 8% on another N nearby. The first N's bond to Be, of 1.75 Å, lengthens by 0.06 Å, its bond to Ge, of 1.84 Å, lengthens by 0.03 Å, its bond to Al, of 1.88 Å, lengthens by 0.04 Å, and its bond to Zn, of 1.97 Å, lengthens by 0.11 Å.", "By these energies the crystal can't form from N₂ at 1000 K and 1 bar (−1.03 eV for N), so, of the growths that its competing phases allow, the one that needs the least of that gas is taken, whether or not it is the best. These energies put the crystal 38 meV per atom above its competing phases of other formulas, so it is taken as level with them, which narrows the chemical potentials' range or fixes them.", "The following capture's numbers are only for information, and aren't settled, since the carrier is loosely trapped, and in GaN such a one's emission came out 0.8 eV too low. At a charge of 0 the defect can capture an electron from the conduction-band bottom, which frees 3.40 eV. The atoms then move, by 1.0 amu^½ Å in mass-weighted distance, and give 0.40 eV to phonons, so the emission peaks at 3.00 eV. Of that relaxation, 0.16 eV is the correction for the cell's size, mostly for the ions' polarisation beyond it. The motion and its forces are only those within the cell. By the forces that set off that motion, the phonons' mean energy is 71 meV, and so the Huang–Rhys factor is 5.7. That makes the band 0.40 eV wide at half its height in the cold, and 0.43 eV at 300 K. The two states' parabolas cross 5.6 eV up, which is the classical barrier to capture without light. Any error in HSE06's gap passes into these energies.", "With the Fermi level less than 1.19 eV below the conduction-band bottom its energy is below zero, so it would form until it had pushed the Fermi level back.", "Only the nearest neighbours are listed, so longer bonds may be left out. HSE06 often makes so wide a gap too narrow, by a few tenths of an eV or, in the widest, by over 2 eV, so levels may lie further from one edge or both than is given, and one just inside the true gap may be missed. The edges' error also passes into the formation energies of charged states, and of those with a shallow or localised carrier."]}, "run_times": {"this_property": ["Our DFT code, r²SCAN single point, 4 runs: from 4 s (8 atoms, 128 k-points) to 55 s (80 atoms, 1 k-point) on 4 vCPUs, summing to 2.8 min.", "Our DFT code, HSE06 single point (8 atoms, 128 k-points): 15 s on 16 vCPUs (AMD EPYC).", "Our DFT code, r²SCAN single point with band energies (8 atoms, 245 k-points, bands at 4 k-points): 8 s on 4 vCPUs (AMD EPYC).", "Our DFT code, r²SCAN DFPT Γ-point phonons, permittivity and Born charges with their ground state (8 atoms, 6×6×6 k-mesh, further k-points of its own for the field's response): 18 s on 16 vCPUs (AMD EPYC).", "pydefect, finite-size charge corrections, 12 runs: 2 to 3 s each on 4 vCPUs (AMD EPYC), summing to 28 s.", "Our DFT code, r²SCAN single point with band energies (8 atoms, 245 k-points, bands at 20 k-points): 21 s on 4 vCPUs (Intel Xeon).", "Its runs, timed or not, include those on the perfect crystal, and any on an element, but not those behind its hull of competing phases."]}}